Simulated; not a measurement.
{"formula": "C8H16N2S4", "space_group": "P2_1/c", "property": "refractive index and optical absorption", "method": {"name": "r²SCAN+rVV10 by independent particles, moved to HSE06's gap, without excitons, local fields, phonons or spin–orbit coupling", "program": "dft", "known_error": "In our tests on three crystals of molecules or rare-gas atoms the refractive index was 6 to 9% too high, partly because their relaxed cells are denser than the measured ones."}, "notes": ["Local fields, which are strong in a molecule or a molecular ion, would lower the index most along its bonds, and can halve the birefringence.", "The onsets rest on HSE06's gap, which is too narrow in such crystals, and leave out excitons, which lower a real edge and so take back much of that error, or reverse it. In our two tests, that gap lay 0.3 and 0.4 eV above the measured edge of absorption.", "Coordinates of k are in the reciprocal axes of the conventional cell.", "The remaining notes are on the crystal's structure and ground state.", "In a crystal of molecules, the gap in r²SCAN+rVV10 was typically 35 to 45% narrower than by G₀W₀ in our tests."], "structure": {"cell": {"a": 5.98, "b": 7.512, "c": 13.239, "beta": 92.22}, "sites": [["C", "4e", 0.0063, 0.2177, 0.1672], ["C", "4e", 0.2681, 0.138, 0.3036], ["C", "4e", 0.3462, 0.0337, 0.1344], ["C", "4e", 0.4352, 0.5638, 0.0323], ["H", "4e", 0.0366, 0.6663, 0.4079], ["H", "4e", 0.0346, 0.1385, 0.6629], ["H", "4e", 0.1305, 0.6936, 0.2826], ["H", "4e", 0.2737, 0.0522, 0.0585], ["H", "4e", 0.2549, 0.5472, 0.0191], ["H", "4e", 0.3534, 0.6084, 0.652], ["H", "4e", 0.4825, 0.7017, 0.0183], ["H", "4e", 0.5161, 0.0876, 0.1373], ["N", "4e", 0.2073, 0.1267, 0.2056], ["S", "4e", 0.124, 0.2511, 0.3881], ["S", "4e", 0.4803, 0.5207, 0.1656]], "relaxed_in": "r²SCAN+rVV10", "starting_structure": "a measured one from the Crystallography Open Database"}, "values": {"refractive_index_at_long_wavelengths": 1.84, "electronic_permittivity": 3.4, "refractive_index_at_589_nm": 1.9, "refractive_index_at_589_nm_by_polarisation": {"along b": 1.78, "nearly perpendicular to the bc plane": 1.89, "at 4° from c": 2.01}, "birefringence_at_long_wavelengths": 0.198, "birefringence_at_589_nm": 0.225, "abbe_number": 23, "onset_of_direct_absorption_at_1_per_μm_eV": 4.35, "onset_above_band_gap_eV": 0.08, "onset_of_direct_absorption_at_10_per_μm_eV": 4.51, "direct_absorption_at_589_nm_per_μm": 0, "efficiency_of_an_ideal_solar_cell_0.5_μm_thick_by_direct_absorption_percent": 0.0}, "ground_state": {"method": "r²SCAN+rVV10", "program": "dft", "energy_above_hull_meV_per_atom": 140, "magnetic_order": "none"}, "notes_on_the_results": {"notes": ["Every transition is moved up by 0.85 eV, which makes the least direct gap 4.32 eV, as in HSE06. The band gap in HSE06 is 4.27 eV, and without phonons nothing is absorbed between the two.", "The transition across r²SCAN+rVV10's least direct gap, at a point near k = (0.18, 0.04, 0.26), is weak: its Kane energy 2|p|²/m is 0.01 eV, as a mean over polarisations. That is summed over the 2 transitions within about 0.03 eV of the lowest. The first transition at that point whose mean Kane energy is 1 eV or more lies 0.54 eV higher.", "The polarisations' onsets lie close together: their spread, from where one reaches 1 per μm to where all do, is 0.03 eV.", "Up to 11 eV, the mean ε₂, smoothed by 0.1 eV, has peaks of 4.7 at 4.9 eV, 1.6 at 6.9 eV, 3.4 at 8.4 eV and 3.6 at 9.9 eV.", "The remaining notes are on the crystal's structure and ground state.", "Its volume ends 7% smaller than in the measured structure from which it began. The calculation leaves out thermal and zero-point expansion."]}, "run_times": {"this_property": ["HSE06 single point with band energies (60 atoms, 18 k-points, bands at 8 k-points): 42 s on 32 vCPUs (AMD EPYC).", "r²SCAN+rVV10 single point with independent-particle optics (60 atoms, 36 k-points, 18-point k-mesh for the optics, 226 bands, k·p interpolation between the k-points): 31 s on 16 vCPUs (AMD EPYC).", "r²SCAN+rVV10 single point with independent-particle optics (60 atoms, 36 k-points, 1 k-point for the optics, 84 empty bands): 20 s on 16 vCPUs (AMD EPYC).", "Together these used 36 vCPU-minutes."]}}